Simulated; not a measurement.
{"formula": "PbNi3(P2O7)2", "space_group": "P2_1/c", "property": "orbital make-up of the electronic states", "method": {"name": "r²SCAN+U (U = 2.4 eV on Ni), with Löwdin's projections of the states", "program": "our DFT code", "known_error": "In our tests on eleven compounds of Cr to Ni, VASP's U, which acts on other orbitals than our DFT code's, gave the d states 1 to 9 points more of the valence edge, in one made the lowest empty state another band's, and moved the d states' centre up by up to 0.4 eV and the anion's p down by up to 0.6 in the five where those were compared, while another choice of orbitals often changes a share by 10 to 60% of itself."}, "notes": ["Our DFT code projects the states on free atoms' orbitals, made orthogonal by Löwdin's method, and our own script averages over energy, so counts and shares are approximate.", "A shell's centre is the mean energy of the middle 80% of its filled states, over all its element's atoms, and its marks are the means around their 10% and 90% points. Its count includes its share of the bonds, so a formally empty shell has one too.", "What a shell has below the lowest energy that is counted, as in the 2s bands of N, O and F, is left out, so its count can be short.", "Energies are from the valence-band top, and states are counted down to −12 eV, or −17 for Pb 6s. A shell may have gaps between its marks, so its centre is a mean and needn't be a level. Weight in a distant band can pull a mark far out, and the centre too.", "The U lowers the filled states of the shell that it acts on and raises the empty ones, so these figures depend on its size.", "The shares of the highest filled and the lowest empty state are means over any states that are degenerate with them. Those within 0.3 eV can differ, since a flatter band nearby can outweigh that state.", "The rest of the states lies in shells that aren't named, such as most elements' outer s, or in no orbital, as between the atoms. Most metals' empty p shells aren't projected on, so their neighbours' counts and shares take in part of that weight.", "These states are calculated without spin–orbit coupling, which would split Pb 6p.", "The remaining notes are on the crystal's structure and ground state.", "In our tests on oxides of divalent Mn or Ni, the gap in r²SCAN with a U was mostly too narrow, by up to 1.8 eV.", "r²SCAN+U can choose the wrong magnetic order, or give one to a crystal that really has none."], "values": {"filled_shells": {"Pb 6s": {"electrons_per_atom": 1.9, "centre_eV": -4.92, "lower_mark_eV": -7.6, "upper_mark_eV": -0.5}, "Pb 6p": {"electrons_per_atom": 0.8, "centre_eV": -3.76, "lower_mark_eV": -6.6, "upper_mark_eV": -1.4}, "Ni 3d": {"electrons_per_atom": 8.2, "centre_eV": -2.35, "lower_mark_eV": -5.0, "upper_mark_eV": -0.8}, "P 3p": {"electrons_per_atom": 1.1, "centre_eV": -5.67, "lower_mark_eV": -9.2, "upper_mark_eV": -2.4}, "O 2p": {"electrons_per_atom": 5.1, "centre_eV": -3.31, "lower_mark_eV": -7.1, "upper_mark_eV": -0.7}}, "shares_within_0.3_eV_of_the_valence_band_top_percent": {"O 2p": 73, "Ni 3d": 23, "Pb 6s": 3, "the rest": 2}, "shares_within_0.3_eV_of_the_conduction_band_bottom_percent": {"Ni 3d": 86, "O 2p": 7, "P 3p": 2, "Pb 6p": 1, "the rest": 5}, "shares_of_the_highest_filled_state_percent": {"O 2p": 73, "Ni 3d": 24, "Pb 6s": 1, "the rest": 1}, "shares_of_the_lowest_empty_state_percent": {"Ni 3d": 81, "O 2p": 6, "Pb 6p": 4, "P 3p": 2, "the rest": 6}}, "structure": {"cell": {"a": 7.443, "b": 7.697, "c": 9.482, "beta": 112.26}, "sites": [["Pb", "2a", 0, 0, 0], ["Ni", "2b", 0.5, 0, 0], ["Ni", "4e", 0.3169, 0.1257, 0.4744], ["P", "4e", 0.1038, 0.0582, 0.7001], ["P", "4e", 0.3892, 0.7032, 0.1942], ["O", "4e", 0.1011, 0.5227, 0.8101], ["O", "4e", 0.1269, 0.1776, 0.5814], ["O", "4e", 0.1815, 0.6297, 0.178], ["O", "4e", 0.2333, 0.1187, 0.8631], ["O", "4e", 0.3478, 0.624, 0.6121], ["O", "4e", 0.4736, 0.5745, 0.1135], ["O", "4e", 0.5016, 0.2101, 0.1338]], "relaxed_in": "r²SCAN+U (U = 2.4 eV on Ni)", "starting_structure": "a calculated one from the Materials Project"}, "ground_state": {"method": "r²SCAN+U", "program": "our DFT code", "energy_above_hull_meV_per_atom": 0, "magnetic_order": "antiferromagnetic"}, "run_times": {"this_property": ["Our DFT code, r²SCAN+U single point with density of states (44 atoms, 48 k-points, 448-point k-mesh for the density of states, spin-polarised): 5.8 min on 16 vCPUs (AMD EPYC)."]}}